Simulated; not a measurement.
{"formula": "C9H8N4", "space_group": "P4_2/n", "property": "effective masses", "method": {"name": "r²SCAN+rVV10 without spin–orbit coupling or phonons, as the bare bands' conductivity masses, averaged over each edge's carriers at 300 K", "program": "The DFT code and BoltzTraP2 26.3.1"}, "notes": ["A carrier's mass is the harmonic mean over directions.", "The distance to the next band is the least at one k-point, among the states within 0.1 eV of the edge.", "Coordinates of k are in the reciprocal axes of the conventional cell.", "The remaining notes are on the crystal's structure and ground state.", "In a crystal of molecules, the gap in r²SCAN+rVV10 was typically 35 to 45% narrower than by G₀W₀ in our tests."], "caution": "Some of these results are doubtful; see the notes after them.", "values": {"electron_mass_mₑ": 2.2, "electron_masses_by_direction_mₑ": {"in the ab plane": 1.8, "along c": 3.7}, "electron_density_of_states_mass_mₑ": 3.2, "effective_density_of_conduction_states_at_300_K_per_cm3": 1.4e+20, "conduction_bottom_at": "Γ", "distance_to_the_next_conduction_band_eV": 0.0, "hole_mass_mₑ": 11, "hole_masses_by_direction_mₑ": {"in the ab plane": 8.2, "along c": 28}, "hole_density_of_states_mass_mₑ": 18, "effective_density_of_valence_states_at_300_K_per_cm3": 1.9e+21, "valence_top_at": "near k = (0.17, 0.25, 0)", "distance_to_the_next_valence_band_eV": 0.0}, "structure": {"origin_choice": 2, "cell": {"a": 8.236, "c": 6.561}, "sites": [["C", "2a", 0.25, 0.25, 0.25], ["C", "8g", 0.0343, 0.6973, 0.1255], ["C", "8g", 0.1356, 0.3532, 0.3822], ["H", "8g", 0.0556, 0.2752, 0.4722], ["H", "8g", 0.0609, 0.4311, 0.2855], ["N", "8g", 0.0457, 0.2243, 0.9831]], "relaxed_in": "r²SCAN+rVV10", "starting_structure": "a measured one from the Crystallography Open Database"}, "ground_state": {"method": "r²SCAN+rVV10", "program": "dft", "energy_above_hull_meV_per_atom": 484, "magnetic_order": "none"}, "notes_on_the_results": {"on_the_method": {"known_error": "We have no test on crystals of molecules or on bands as narrow as its holes', whose masses depend strongly on the functional, and whose real carriers often hop as small polarons."}}, "run_times": {"this_property": ["r²SCAN+rVV10 single point with band energies, 5 runs (42 atoms, 24 k-points): from 8 s (bands at 26 k-points) to 32 s (bands at 320 k-points) on 16 vCPUs (AMD EPYC), summing to 99 s.", "r²SCAN+rVV10 single point with band energies (42 atoms, 24 k-points, bands at 1 k-point): 25 s on 4 vCPUs (Intel Xeon).", "BoltzTraP2, band interpolation and Boltzmann transport (42 atoms, 14 bands, 409 irreducible k-points): 4 s on 4 vCPUs (AMD EPYC).", "Together these used 28 vCPU-minutes."]}}